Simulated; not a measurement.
{"formula": "Ba7Au5", "space_group": "C2/m", "property": "Bader charges", "method": {"name": "r²SCAN, with Bader's analysis of the density", "program": "our DFT code", "known_error": "In our tests on over 100 crystals, our DFT code's and VASP's mean charges of an element differed by 0.01 e in the median, and by about 0.3 e at most, in perchlorates, where our DFT code's match a calculation with all the electrons."}, "notes": ["Sites are numbered by element in the order of the structure's list, and are given only where an element's atoms differ by 0.05 e or more.", "A Bader charge is not an oxidation state: in a salt it's usually smaller, and in an alloy it also counts how the atoms share the space.", "Our own script averages the atoms' charges, and gives any maximum of the density on a bond between two like atoms of a non-metal or metalloid to those atoms.", "Electrons between the atoms, as in an electride, count as an atom's unless the density has a maximum there.", "The values leave out spin–orbit coupling."], "values": {"mean_charges_e": {"Ba": 1.12, "Au": -1.56}, "charges_of_unlike_sites_e": {"Ba1": 1.12, "Ba2": 1.12, "Ba3": 1.15, "Ba4": 1.08, "Au1": -1.54, "Au2": -1.61, "Au3": -1.53}, "mean_basin_volumes_Å3": {"Ba": 35.2, "Au": 48.5}}, "structure": {"cell": {"a": 15.526, "b": 4.598, "c": 14.125, "beta": 104.33}, "sites": [["Ba", "2a", 0, 0, 0], ["Ba", "4i", 0.1542, 0, 0.5494], ["Ba", "4i", 0.2397, 0, 0.857], ["Ba", "4i", 0.4598, 0, 0.716], ["Au", "2d", 0, 0.5, 0.5], ["Au", "4i", 0.2011, 0, 0.3153], ["Au", "4i", 0.3831, 0, 0.0756]], "relaxed_in": "r²SCAN", "starting_structure": "a calculated one from the Alexandria database"}, "ground_state": {"method": "r²SCAN", "program": "our DFT code", "energy_above_hull_meV_per_atom": 14, "magnetic_order": "none"}, "run_times": {"this_property": ["Our DFT code, r²SCAN single point with Bader charges (12 atoms, 225 k-points): 22 s on 16 vCPUs (AMD EPYC)."]}}